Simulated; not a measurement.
{"formula": "WS2", "space_group": "P6_3/mmc", "property": "point defect", "of": {"defect": "Ge on S's site"}, "method": {"name": "r²SCAN+rVV10 supercell at one k-point, searched from several starting structures in PBEsol, corrected for its size, and set against HSE06's band edges, with the energies of the states that are stable or nearly so from a larger supercell of 114 atoms", "program": "VASP 6.6.1, with our DFT code for the band edges and the permittivity, and pydefect 0.10.1 for the correction", "known_error": "This sort of defect wasn't checked systematically, but donors' levels deeper than 0.1 eV were 0.4 eV from measured ones on average, and anion vacancies' 0.6 eV; formation energies were 0.5 eV off for Schottky and Frenkel pairs, nearly all in halides, and a like calculation of neutral oxygen vacancies was 0.8 eV off; those tests had no larger supercell."}, "notes": ["Charges from +2 to −2 were calculated, in a supercell of 54 atoms whose images lie 9.5 Å apart. There, at one mean-value k-point, away from Γ, VASP relaxed 20 defect structures with PBEsol, and then, with r²SCAN+rVV10, the best at each charge that the defect held. A relaxation stops, often at its first step in the second functional, once it is predicted to gain under 4 meV more in the first or 8 meV in the second, and that gain is counted. One that runs out of steps may have up to 50 meV left. The size correction (after Kumagai and Oba) uses a static permittivity of 5.4 to 13.3 by axis.", "The remaining notes are on the crystal's structure and ground state.", "The gap in r²SCAN+rVV10 is typically 20 to 30% too narrow, by our tests."], "caution": "Some of these results are doubtful; see the notes after them.", "values": {"host_band_gap_eV": 1.58, "stable_charges": [0, -1, -2], "transition_levels": [{"charges": "0/-1", "above_valence_band_eV": 0.04, "below_conduction_band_eV": 1.54, "kind": "probably a shallow acceptor"}, {"charges": "-1/-2", "above_valence_band_eV": 1.03, "below_conduction_band_eV": 0.55}], "formation_energy_with_fermi_level_at_valence_band_top_eV": {"0": 2.71, "-1": 2.75, "-2": 3.79}, "formation_energy_with_fermi_level_in_mid_gap_eV": 1.97, "growth_for_these_energies": {"favours_the_defect": "most", "chemical_potentials_from_elements_at_0_K_eV": {"Ge": 0.0, "S": -1.38}, "in_equilibrium_with": ["elemental Ge", "elemental W"]}, "unpaired_electrons": {"0": 2, "-1": 1, "-2": 0}, "capture_of_a_carrier": {"charge_before": -2, "captures": "hole", "zero_phonon_line_eV": 1.03, "relaxation_energy_eV": 0.11, "mean_phonon_energy_meV": 22, "huang_rhys_factor": 5.1, "classical_barrier_to_nonradiative_capture_eV": 1.83, "emission_peak_if_radiative_eV": 0.92, "emission_width_at_300_K_eV": 0.19}}, "structure": {"cell": {"a": 3.17, "c": 12.492}, "sites": [["W", "2c", "1/3", "2/3", 0.25], ["S", "4f", "1/3", "2/3", 0.6249]], "relaxed_in": "r²SCAN+rVV10", "starting_structure": "a measured one from the Crystallography Open Database"}, "ground_state": {"method": "r²SCAN+rVV10", "program": "our DFT code", "energy_above_hull_meV_per_atom": 0, "magnetic_order": "none"}, "notes_on_the_results": {"notes": ["Aligned by the mean electrostatic potential, HSE06's valence-band top lies 0.23 eV below r²SCAN+rVV10's, and its conduction-band bottom 0.20 eV above r²SCAN+rVV10's, whose gap is 1.15 eV with the supercell's settings. These values leave out spin–orbit coupling, which narrows the ground state's gap by 0.05 eV. Unless it is said below, a deep level stays put while those edges move, so its depth changes by that edge's shift.", "With r²SCAN+rVV10, VASP also relaxed the states that are stable or nearly so in a larger supercell, of 114 atoms whose images lie 13.8 Å apart, and corrected them likewise. That changed their energies by +0.03 eV at +1, +0.02 eV at 0, −0.09 eV at −1 and −0.07 eV at −2. The results include those changes, while the structures, the relaxation that follows a capture and any other state's energy are the first cell's. Counting from the valence-band top, the first cell alone gave (0/−1) at 0.14 eV; (−1/−2) at 1.02 eV. A still larger cell might move (0/−1) by up to as much again, either way.", "At a charge of 0 the hole has a wide orbital made of the band's own states, so that hole's energy is counted from the valence-band top, and moves with it from r²SCAN to HSE06.", "At a charge of −2, it has 3 W at 2.61 Å and 4 S at 3.17 Å, where S had 3 W at 2.41 Å and 4 S at 3.17 Å, and lies 0.3 Å off the site. At a charge of −1, with one unpaired electron and 35% of the atoms' spin on one Ge, it has 3 W at 2.54 Å, where S had 3 W at 2.41 Å. At a charge of 0, with two unpaired electrons and 62% of the atoms' spin on one Ge and two W, it has 3 W at 2.54 to 2.63 Å, where S had 3 W at 2.41 Å, and lies 0.3 Å off the site.", "At a charge of −2 the defect can capture a hole from the valence-band top, which frees 1.03 eV. The atoms then move, by 1.6 amu^½ Å in mass-weighted distance, and give 0.11 eV to phonons, so the emission peaks at 0.92 eV. By the forces that set off that motion, the phonons' mean energy is 22 meV, and so the Huang–Rhys factor is 5.1. That makes the band 0.12 eV wide at half its height in the cold, and 0.19 eV at 300 K. The two states' parabolas cross 1.8 eV up, which is the classical barrier to capture without light. Any error in HSE06's gap passes into these energies. Stiff modes rule the phonons' mean energy, so the Huang–Rhys factor is a lower bound. In our tests in GaN, this method's emission peaks were 0.15 to 0.9 eV too low.", "These further numbers aren't settled. At a charge of −1 the search for a trapped hole found one that is bound by 0.87 eV, but only 23% of it lies on its leading atom. The distortion that traps the hole costs 0.11 eV, so that its light would peak at 0.60 eV.", "With the Fermi level at the valence-band top, the formation energy is 3.24 eV at a charge of +2 and 2.77 eV at +1. By these runs those charges are never stable, and in a larger cell the defect may not keep them.", "The level (0/−1) is probably shallow, since nearly all of its depth is the correction for the cell's size. Each charge's spin was chosen at a k-point that splits degenerate levels, and in PBEsol unless another came close there, so a higher one may be the true one. Only the nearest neighbours are listed, so longer bonds may be left out.", "The functionals r²SCAN+rVV10 and HSE06 agree that this defect can turn negative (an acceptor level), and that it is stable at a charge of 0, −1 and −2. A level counts here however deep it is, and needn't dope the crystal. The one level that can be compared is (−1/−2): r²SCAN+rVV10 and HSE06 put it 65% and 72% of the way up their gaps, and differ by 7% of the gap. Levels that aren't settled in HSE06 are left out of this comparison, and the functionals may differ more on those. These results aren't independent: the hybrid starts from r²SCAN+rVV10's structures and spins and tries no other charge, and r²SCAN+rVV10 takes HSE06's band edges. The defect wasn't calculated in DD-RSH-CAM.", "Across a series of dopants on S's site in this crystal, r²SCAN+rVV10 and HSE06 agree on the trend of the levels that both give as values. Among 6 dopants, 13 pairs of those levels have the same charges and lie at least 5% of the gap apart in some functional, and both put 13 of these pairs in the same order. That leaves out any level that one of them doesn't settle, on which they may agree less. On whether a dopant can turn positive, negative, both or neither anywhere in the gap, they agree for 9 of the 9 whose stable charges both give. DD-RSH-CAM has too few of those levels to be compared."]}, "run_times": {"this_property": ["Our DFT code, r²SCAN single point, 2 runs (6 atoms): 5 s (98 k-points) and 5 s (432 k-points) on 4 vCPUs (AMD EPYC).", "Our DFT code, r²SCAN single point with band energies, 4 runs (6 atoms): from 4 s (98 k-points, bands at 7 k-points) to 5 s (98 k-points, bands at 21 k-points) on 4 vCPUs (AMD EPYC), summing to 18 s.", "Our DFT code, HSE06 single point with band energies (6 atoms, 243 k-points, bands at 4 k-points): 33 s on 16 vCPUs (AMD EPYC).", "Our DFT code, r²SCAN DFPT Γ-point phonons, permittivity and Born charges with their ground state (6 atoms, 243 k-points, further k-points of its own for the field's response): 18 s on 16 vCPUs (AMD EPYC).", "pydefect, finite-size charge corrections, 27 runs: 2 to 4 s each on 4 vCPUs (AMD EPYC), summing to 69 s.", "Its runs, timed or not, include those on the perfect crystal, and any on an element, but not those behind its hull of competing phases."]}}